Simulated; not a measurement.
{"material": "amorphous SiO₂/largely crystalline HfO₂ with an oxide layer of 75% Ca and 25% Sc", "family": "dipole layers between amorphous silica and largely crystalline hafnia", "design": {"dopant": "Ca", "codopant": "Sc", "share": 25}, "added_cations_1e14_per_cm2": {"Ca": 5.44, "Sc": 1.81}, "method": "Learned potentials made this structure. NEP89 quenched the two films, and PET-MAD relaxed them, and then, with every mass set to 25 u, melted the middle of the stack at 5000 K, held it at 3200 K for 4.5 ps, cooled it to 1400 K in 9 ps and then to 100 K, and relaxed it. r²SCAN at 500 eV (PAW, Γ point, dipole correction) then relaxed it for up to 12 steps, towards 0.12 eV/Å. Atoms tagged 0 stayed where the potentials put them, and those tagged 2 moved as one body. The undoped stacks' and crystalline oxides' values were calculated beforehand in the DFT code, with the same PAW files. A threshold shift is the vacuum step of a blank, which is the same stack with a layer of HfO₂, less this stack's.", "check_against_measurements": "This method missed its check: for six elements, differences between mean shifts were 0.32 V off, where 0.25 was allowed and predicting no change gives 0.44. That supports a large change's direction, and not its size. The other quantities are unchecked. No measured shift was compared for Ca. Measured with Sc alone, in other stacks: −0.05 V for a whole film of its oxide, with fixed charge taken out (Adachi et al., ECS Transactions 11(4), 157, 2007).", "limits": "There is no silicon channel, gate metal or fixed charge, and the layer was put at the interface by hand. The potentials have no explicit long-range electrostatics. PET-MAD's energies favour large dipoles more than r²SCAN's do, so it probably exaggerates differences between layers. The slab's free faces can set its gap. The melt's height is fixed by an assumed volume for each oxide, which the added thickness mostly repeats.", "note": "This is one small glass. Its step scatters from glass to glass by 0.6 to 1.2 V, depending on the layer, so only the mean of many is a prediction. A state's shares are as the DFT code divides it among the atoms, and another division would give other shares.", "zero_of_the_shifts": "The blank only adds HfO₂ to HfO₂, which should shift nothing, yet its vacuum step lies 0.26 ± 0.05 V from that of the stack with no layer, for an unknown cause. So the zero of these shifts is unsure by about that much, and those from the blank were mostly more negative than the measured ones.", "threshold_shift_of_all_cells_V": {"mean": -0.64, "standard_error": 0.078, "cells": 128, "mean_from_the_stack_with_no_layer": -0.376}, "r2SCAN": {"vacuum_step_hafnia_less_silica_eV": -1.214, "slab_gap_eV": 4.05, "highest_filled_state_shares": {"O": 0.94, "Si": 0.01, "Hf": 0.01, "Sc": 0.03, "Ca": 0.01}, "lowest_empty_state_shares": {"O": 0.39, "Si": 0.0, "Hf": 0.61, "Sc": 0.0, "Ca": 0.0}, "threshold_shift_V": -0.43, "largest_force_left_eV_per_angstrom": 0.076, "dopants": {"Ca": {"effective_coordination_number": 4.52, "oxygen_bond_angstrom": 2.322, "share_of_its_oxygens_on_Si": 0.55, "share_of_its_oxygens_on_Hf": 0.45}, "Sc": {"effective_coordination_number": 3.86, "oxygen_bond_angstrom": 1.99, "share_of_its_oxygens_on_Si": 0.29, "share_of_its_oxygens_on_Hf": 0.71}}, "Si_O_Si_bridges": 41, "oxygens_on_one_Si": 14, "O_O_bonds": 0}, "structure_from_the_learned_potentials": {"cell_angstrom": [10.5, 10.5, 29.0], "elements": "O O O O O O Si Si Si O O O Si O Si Si Si Si O O O O O Si O O O Si O O Si O O O Si O O O Si O O Si O O O O O Si Si O Si O O O O O Si O O Si O Si O Si Si Si O O Si O O O O Hf Hf O Hf Hf O O Hf O O O Hf O O O O O O O Hf O Hf O O O O O Hf Hf O O O Hf Hf Hf O Hf O Hf O O O Hf O Hf O O O O O Hf O O O O O Hf O O Hf O Hf O O O Hf O O Hf Hf O O Sc Ca O Ca Ca Ca O Sc O Ca O O Ca O O O", "tags": "11001100000011010001100001110101101101101100000100001011100001010101011112222112122221212122212121222122211211112112121221211112221211111111221211111111111111111", "positions_angstrom": [[7.13, 4.271, 10.15], [3.12, 5.432, 10.92], [2.245, 6.961, 6.198], [9.739, 0.756, 5.412], [7.401, 9.242, 12.47], [7.643, 10.086, 9.88], [4.377, 3.445, 6.98], [8.325, 4.834, 6.76], [2.793, 5.748, 7.127], [3.972, 4.904, 6.348], [1.731, 2.239, 9.05], [9.006, 8.667, 5.74], [4.222, 0.106, 14.884], [10.346, 1.582, 10.716], [6.05, 4.673, 8.988], [7.923, 8.446, 16.244], [5.438, 9.182, 6.816], [8.047, 7.608, 6.537], [8.058, 1.578, 7.183], [4.164, 3.995, 12.838], [4.013, 7.844, 10.855], [2.16, 9.079, 7.949], [0.265, 2.458, 6.988], [9.608, 6.411, 8.771], [4.755, 3.789, 8.54], [7.714, 1.388, 11.81], [1.698, 5.093, 13.296], [7.22, 10.415, 11.455], [3.973, 8.956, 6.141], [9.004, 2.033, 14.061], [6.451, 1.424, 7.06], [5.568, 0.043, 10.931], [1.96, 3.232, 11.53], [10.213, 9.863, 7.619], [8.094, 5.132, 11.196], [7.529, 6.258, 12.184], [1.187, 9.284, 5.541], [5.462, 6.02, 9.657], [5.038, 3.062, 13.826], [9.506, 5.06, 7.873], [9.293, 5.942, 10.308], [2.706, 4.525, 12.201], [5.422, 9.258, 8.459], [1.712, 4.614, 7.598], [3.032, 2.526, 6.866], [6.487, 8.022, 6.41], [5.645, 2.652, 6.348], [3.938, 6.511, 9.985], [9.346, 2.083, 6.322], [3.34, 6.514, 8.439], [2.411, 8.58, 6.413], [6.914, 4.845, 7.607], [8.9, 9.813, 16.218], [8.411, 7.38, 8.146], [0.424, 9.4, 10.082], [7.073, 8.062, 14.977], [1.408, 2.097, 10.604], [0.404, 7.352, 8.542], [8.251, 6.157, 5.823], [1.647, 2.975, 7.621], [6.047, 0.08, 6.257], [0.316, 0.072, 11.185], [5.942, 1.275, 8.593], [8.123, 2.566, 12.833], [10.173, 9.781, 5.998], [6.113, 10.377, 9.375], [8.738, 3.546, 5.838], [1.931, 0.632, 11.24], [0.667, 8.96, 8.563], [6.631, 3.002, 13.504], [10.202, 10.013, 12.502], [4.273, 1.594, 13.979], [7.708, 6.27, 18.661], [2.063, 4.38, 22.056], [9.06, 4.374, 22.062], [0.311, 0.239, 21.764], [0.316, 6.964, 23.157], [7.121, 7.884, 19.518], [5.64, 9.411, 19.842], [7.314, 5.489, 21.777], [9.113, 0.056, 18.163], [7.314, 0.24, 21.771], [5.565, 5.82, 23.588], [0.295, 2.96, 21.573], [3.812, 1.711, 23.157], [0.073, 6.428, 18.458], [2.061, 0.571, 23.574], [5.525, 4.004, 19.897], [5.56, 3.008, 23.542], [2.053, 9.407, 19.904], [2.071, 8.264, 23.52], [3.83, 8.213, 21.569], [0.307, 1.712, 23.156], [3.459, 3.853, 17.734], [3.821, 6.966, 23.156], [0.374, 3.928, 17.943], [9.067, 8.261, 23.534], [9.25, 4.49, 15.807], [2.067, 5.824, 23.58], [2.055, 3.01, 23.523], [5.566, 9.625, 22.052], [0.494, 8.019, 19.526], [9.063, 0.566, 23.582], [3.816, 0.24, 21.762], [5.571, 8.262, 23.532], [7.329, 2.698, 19.429], [5.544, 0.08, 18.052], [5.566, 4.375, 22.065], [2.781, 0.405, 15.677], [3.823, 2.757, 19.484], [2.098, 4.1, 19.94], [3.391, 2.506, 16.142], [5.558, 0.565, 23.58], [9.068, 1.491, 19.673], [1.379, 5.864, 16.252], [7.31, 1.712, 23.164], [2.062, 1.546, 19.623], [9.062, 9.625, 22.055], [3.777, 1.383, 17.838], [9.069, 5.818, 23.586], [3.82, 2.961, 21.576], [3.823, 9.355, 17.967], [3.818, 5.488, 21.772], [2.144, 0.076, 18.182], [5.398, 0.345, 15.98], [7.401, 3.81, 17.752], [5.569, 1.547, 19.494], [9.054, 3.009, 23.54], [7.308, 2.958, 21.579], [2.064, 9.63, 22.049], [7.045, 8.883, 17.654], [0.312, 5.486, 21.771], [3.82, 7.887, 19.396], [0.297, 1.091, 17.799], [0.284, 2.667, 19.451], [9.058, 4.056, 19.856], [3.638, 6.532, 17.889], [9.087, 9.1, 19.695], [1.993, 5.396, 18.244], [5.464, 6.852, 19.747], [0.31, 8.211, 21.571], [7.318, 6.966, 23.164], [9.099, 5.118, 17.728], [7.32, 8.21, 21.574], [8.726, 3.886, 12.091], [0.655, 4.519, 14.985], [7.644, 2.749, 15.793], [8.932, 7.199, 16.597], [5.937, 7.696, 13.147], [3.606, 9.73, 11.757], [10.483, 0.178, 14.653], [4.996, 3.552, 15.388], [0.366, 7.617, 16.243], [4.314, 9.406, 13.843], [5.568, 5.326, 18.053], [1.699, 2.942, 15.409], [0.724, 9.036, 17.749], [9.198, 7.934, 12.94], [2.101, 6.83, 19.821], [0.198, 8.383, 14.545], [7.424, 1.122, 17.8]]}, "structure_after_r2SCAN": {"cell_angstrom": [10.5, 10.5, 29.0], "elements": "O O O O O O Si Si Si O O O Si O Si Si Si Si O O O O O Si O O O Si O O Si O O O Si O O O Si O O Si O O O O O Si Si O Si O O O O O Si O O Si O Si O Si Si Si O O Si O O O O Hf Hf O Hf Hf O O Hf O O O Hf O O O O O O O Hf O Hf O O O O O Hf Hf O O O Hf Hf Hf O Hf O Hf O O O Hf O Hf O O O O O Hf O O O O O Hf O O Hf O Hf O O O Hf O O Hf Hf O O Sc Ca O Ca Ca Ca O Sc O Ca O O Ca O O O", "tags": "11001100000011010001100001110101101101101100000100001011100001010101011112222112122221212122212121222122211211112112121221211112221211111111221211111111111111111", "positions_angstrom": [[7.122, 4.253, 10.147], [3.156, 5.38, 10.852], [2.245, 6.961, 6.198], [9.739, 0.756, 5.412], [7.345, 9.204, 12.405], [7.638, 10.069, 9.845], [4.377, 3.445, 6.98], [8.325, 4.834, 6.76], [2.793, 5.748, 7.127], [3.972, 4.904, 6.348], [1.731, 2.239, 9.05], [9.006, 8.667, 5.74], [4.299, 0.024, 14.765], [10.317, 1.573, 10.674], [6.05, 4.673, 8.988], [8.064, 8.396, 16.095], [5.438, 9.182, 6.816], [8.047, 7.608, 6.537], [8.058, 1.578, 7.183], [4.22, 3.877, 12.687], [4.04, 7.812, 10.859], [2.16, 9.079, 7.949], [0.265, 2.458, 6.988], [9.608, 6.411, 8.771], [4.755, 3.789, 8.54], [7.756, 1.358, 11.75], [1.826, 5.079, 13.27], [7.218, 10.399, 11.419], [3.973, 8.956, 6.141], [9.1, 2.012, 13.967], [6.451, 1.424, 7.06], [5.566, 0.063, 10.911], [1.906, 3.234, 11.512], [10.213, 9.863, 7.619], [8.108, 5.11, 11.175], [7.525, 6.208, 12.175], [1.187, 9.284, 5.541], [5.489, 6.041, 9.623], [5.096, 2.981, 13.702], [9.506, 5.06, 7.873], [9.292, 5.932, 10.295], [2.761, 4.479, 12.136], [5.422, 9.258, 8.459], [1.712, 4.614, 7.598], [3.032, 2.526, 6.866], [6.487, 8.022, 6.41], [5.645, 2.652, 6.348], [3.963, 6.498, 9.966], [9.346, 2.083, 6.322], [3.34, 6.514, 8.439], [2.411, 8.58, 6.413], [6.914, 4.845, 7.607], [8.986, 9.794, 16.06], [8.411, 7.38, 8.146], [0.435, 9.403, 10.077], [7.282, 7.994, 14.785], [1.376, 2.085, 10.594], [0.404, 7.352, 8.542], [8.251, 6.157, 5.823], [1.647, 2.975, 7.621], [6.047, 0.08, 6.257], [0.274, 0.069, 11.178], [5.942, 1.275, 8.593], [8.195, 2.535, 12.757], [10.173, 9.781, 5.998], [6.112, 10.378, 9.364], [8.738, 3.546, 5.838], [1.892, 0.633, 11.265], [0.667, 8.96, 8.563], [6.697, 2.944, 13.433], [10.12, 10.025, 12.479], [4.346, 1.501, 13.854], [7.8, 6.203, 18.46], [2.164, 4.266, 21.89], [9.161, 4.259, 21.896], [0.412, 0.124, 21.598], [0.417, 6.849, 22.992], [7.219, 7.8, 19.35], [5.746, 9.309, 19.67], [7.415, 5.375, 21.611], [9.231, -0.031, 18.021], [7.415, 0.126, 21.605], [5.666, 5.705, 23.422], [0.396, 2.846, 21.407], [3.913, 1.596, 22.991], [0.167, 6.322, 18.33], [2.162, 0.456, 23.408], [5.622, 3.901, 19.729], [5.661, 2.894, 23.376], [2.16, 9.303, 19.743], [2.172, 8.149, 23.354], [3.931, 8.098, 21.403], [0.408, 1.597, 22.99], [3.523, 3.755, 17.579], [3.922, 6.851, 22.991], [0.469, 3.824, 17.774], [9.168, 8.146, 23.368], [9.312, 4.421, 15.67], [2.168, 5.709, 23.414], [2.156, 2.896, 23.357], [5.667, 9.511, 21.887], [0.596, 7.919, 19.37], [9.164, 0.451, 23.416], [3.916, 0.126, 21.596], [5.672, 8.147, 23.366], [7.427, 2.59, 19.272], [5.641, -0.008, 17.898], [5.667, 4.26, 21.899], [2.86, 0.309, 15.56], [3.926, 2.658, 19.324], [2.184, 3.992, 19.78], [3.427, 2.428, 15.997], [5.658, 0.451, 23.414], [9.182, 1.388, 19.519], [1.466, 5.746, 16.116], [7.411, 1.597, 22.998], [2.166, 1.444, 19.462], [9.163, 9.51, 21.889], [3.888, 1.294, 17.679], [9.17, 5.704, 23.42], [3.921, 2.847, 21.41], [3.927, 9.261, 17.805], [3.919, 5.373, 21.606], [2.252, -0.019, 18.032], [5.502, 0.26, 15.824], [7.49, 3.72, 17.606], [5.665, 1.441, 19.348], [9.154, 2.894, 23.374], [7.409, 2.844, 21.413], [2.165, 9.515, 21.883], [7.143, 8.792, 17.474], [0.413, 5.372, 21.605], [3.921, 7.784, 19.23], [0.406, 1.004, 17.627], [0.395, 2.571, 19.287], [9.157, 3.957, 19.689], [3.733, 6.439, 17.722], [9.184, 9.0, 19.537], [2.086, 5.303, 18.095], [5.569, 6.756, 19.577], [0.411, 8.097, 21.406], [7.419, 6.851, 22.998], [9.194, 5.033, 17.582], [7.421, 8.095, 21.408], [8.784, 3.863, 12.028], [0.709, 4.409, 14.868], [7.714, 2.624, 15.687], [9.097, 7.175, 16.448], [5.912, 7.624, 13.058], [3.595, 9.713, 11.69], [10.64, 0.212, 14.598], [5.005, 3.498, 15.247], [0.543, 7.553, 16.086], [4.351, 9.313, 13.74], [5.676, 5.237, 17.895], [1.727, 2.789, 15.232], [0.815, 8.958, 17.606], [9.107, 7.954, 13.066], [2.204, 6.733, 19.66], [0.362, 8.402, 14.446], [7.525, 1.034, 17.664]]}, "run_times": ["melt and quench of 2 cells with the learned potential PET-MAD, 64 runs (161 atoms): 2,062 to 7,058 s each on 4 vCPUs (AMD EPYC, Intel Xeon).", "r²SCAN relaxation, 128 runs (161 atoms): 92 to 856 s each on 16 vCPUs (AMD EPYC, Intel Xeon).", "HSE06 single point, 4 runs (161 atoms): 427 to 442 s each on 16 vCPUs (AMD EPYC)."]}